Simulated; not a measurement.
{"formula": "La2YCo", "space_group": "Pnma", "property": "altermagnetism and spin splitting", "method": {"name": "r²SCAN", "program": "The DFT code and BoltzTraP2 26.3.1", "known_error": "Its classing of a given order agreed with a second analysis for all 137 antiferromagnets in our tests, and r²SCAN overstated the largest splitting by 40% in the one metal that we set against photoemission (Yang et al., arXiv:2405.12575)."}, "notes": ["The remaining notes are on the crystal's structure and ground state.", "r²SCAN puts the magnetic metals Cr, Fe and Co too low in energy beside many of their compounds, so one that has been made can seem unstable, most of all where that element is among its competing phases.", "r²SCAN can give a metal moments that are too large, or that the real one lacks, and can choose the wrong order."], "caution": "The crystal's structure or ground state is in some doubt; see the notes after the results.", "values": {"is_altermagnet": true, "largest_spin_moment_within_a_sphere_μB": 0.77, "wave_type": "d", "mean_splitting_in_the_top_1_eV_of_filled_states_eV": 0.036, "mean_splitting_in_the_bottom_1_eV_of_empty_states_eV": 0.035, "largest_splitting_in_those_filled_states_eV": 0.183, "largest_spin_polarisation_of_a_current_percent": 21, "is_clearly_below_other_sorts_of_order": false, "best_other_order_less_best_altermagnet_meV_per_magnetic_atom": 2.5}, "structure": {"cell": {"a": 7.169, "b": 10.189, "c": 6.334}, "sites": [["La", "8d", 0.1687, 0.0738, 0.1792], ["Y", "4c", 0.0427, 0.25, 0.6621], ["Co", "4c", 0.3766, 0.25, 0.4387]], "relaxed_in": "r²SCAN", "starting_structure": "a calculated one from the Alexandria database"}, "ground_state": {"method": "r²SCAN", "program": "dft", "energy_above_hull_meV_per_atom": 68, "magnetic_order": "antiferromagnetic", "kind_of_order_is_decided_in_this_method": false}, "notes_on_the_results": {"notes": ["In the calculated order, spins are opposed in all of the Co–Co pairs at 4.31 Å and in all at 5.33 Å. The real crystal's pattern can be another.", "It is an altermagnet, of d-wave type. No translation or inversion takes one spin's atoms to the other's, but a twofold screw rotation does. So the two spins' bands are split, with a sign that changes across two surfaces through Γ. Of the orders that were searched, the best that isn't an altermagnet lies within 4 meV per Co of it, which is too close to rank. An order that alternates from cell to cell is no altermagnet. For each of the 7 distinct ways to double the cell, the one that is most like this order was also run, with no atom moved from this order's own relaxed structure. The lowest of those, which alternates across the (100) planes, lies 16 meV per Co higher. The energy that is given for the best other order counts the lowest of the doubled cells too.", "The splittings leave out spin–orbit coupling, and are between each band and the same band of the other spin at its k-point. A mean splitting is over a mesh of 251 k-points that is skewed to keep off the planes where symmetry allows no splitting. The largest splitting found in the top 1 eV of the filled states is 0.18 eV, between −0.73 and −0.54 eV from the Fermi level, at a point near k = (0.1, 0.03, 0.16). Bands are paired in order of energy, which understates a splitting where they cross. By BoltzTraP2, at 300 K and with one relaxation time for both spins, a current is polarised by up to 21%, one way roughly along [1 0 1] and the other way roughly along [1 0 −1]. Here k is in the reciprocal axes of the conventional cell.", "The remaining notes are on the crystal's structure and ground state.", "The magnetic order is undecided, since the lowest states are too close to rank with confidence."]}, "run_times": {"this_property": ["r²SCAN single point with band energies (16 atoms, 192 k-points, bands at 125 k-points, spin-polarised): 1.9 min on 16 vCPUs (AMD EPYC).", "BoltzTraP2, band interpolation and Boltzmann transport for one spin (16 atoms, 14 bands, 143 irreducible k-points): 2 s on 16 vCPUs (Intel Xeon).", "r²SCAN single point, 12 runs (spin-polarised): from 80 s (16 atoms, 128 k-points) to 9.5 min (32 atoms, 64 k-points) on 16 vCPUs, summing to 39 min.", "Together these used 11 vCPU-hours."]}}